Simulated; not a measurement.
{"formula": "HfO2", "space_group": "P2_1/c", "property": "a dopant's or impurity's charge states, levels and formation energy", "of": {"defect": "interstitial Co"}, "series": ["Guests between the atoms in HfO2 (P2_1/c)", "Co between the atoms in different crystals"], "results": {"r²SCAN": {"method": {"name": "r²SCAN supercell at one k-point, searched from several starting structures in PBEsol, with more supplied afterwards, corrected for its size, and set against HSE06's band edges", "program": "VASP 6.6.1 for the supercells and the alignment of the band edges, and our DFT code for the host's permittivities, gap in HSE06 and competing phases, with our own scripts for the search, the relaxations and the size correction", "known_error": "As it's run here, against 10 measured levels of interstitials (all in Si or Ge), this method was 0.08 eV off on average, or 7% of the gap (18% at worst), where guessing mid-gap is 27% off. Any that it didn't find in the gap (2) count as at its edge. That passed our mark. The tests of the method as it's run here weren't blind: the calculation, and our rules for which values count, were refined after results on those cases had been seen, though nothing was fitted to them. Formation energies were checked only for 8 interstitial 3d metals in Si, and were 0.43 eV (16%) from measured ones on average, and mostly too low.", "formation_energies": "They are VASP's, all lowered by 0.12 eV, which is our DFT code's difference from it on single points at a charge of +2, each with its own elements. That is because VASP's PAW files here are lighter. At a charge of −3 the shifted energy still lies about 0.17 eV below our DFT code's."}, "values": {"host_band_gap_in_HSE06_eV": 5.68, "stable_charges": [4, 3, 2, 1, 0, -1, -3], "further_charges_may_be_stable": true, "transition_levels": [{"charges": "+4/+3", "above_valence_band_eV": 0.08, "below_conduction_band_eV": 5.6}, {"charges": "+3/+2", "above_valence_band_eV": 1.22, "below_conduction_band_eV": 4.47}, {"charges": "+2/+1", "above_valence_band_eV": 3.0, "below_conduction_band_eV": 2.69}, {"charges": "+1/0", "above_valence_band_eV": 4.19, "below_conduction_band_eV": 1.49}, {"charges": "0/-1", "above_valence_band_eV": 4.59, "below_conduction_band_eV": 1.09}, {"charges": "-1/-3", "above_valence_band_eV": 5.36, "below_conduction_band_eV": 0.33}], "formation_energy_with_fermi_level_at_valence_band_top_eV": {"+4": -4.75, "+3": -4.67, "+2": -3.45, "+1": -0.46, "0": 3.73, "-1": 8.32, "-2": 14.08, "-3": 19.03}, "formation_energy_with_fermi_level_in_mid_gap_eV": 2.23, "growth_for_these_energies": {"favours_the_defect": "most", "chemical_potentials_from_elements_at_0_K_eV": {"Co": 0.0}, "in_equilibrium_with": ["elemental Co"]}, "unpaired_electrons": {"+4": 3, "+3": 2, "+2": 1, "+1": null, "0": 1, "-1": 0, "-3": 0}}, "bader_charges": {"method": "Bader's partition of r²SCAN's density in our DFT code, on VASP's structures and spins, in units of e. They are usually much smaller than formal charges.", "by_the_cell's_charge": {"+4": {"guest": 1.53, "nearest_neighbours": [{"element": "O", "count": 4, "mean_charge": -1.15, "in_the_perfect_crystal": -1.34}]}, "+3": {"guest": 1.39, "nearest_neighbours": [{"element": "O", "count": 4, "mean_charge": -1.23, "in_the_perfect_crystal": -1.34}]}, "+2": {"guest": 1.09, "nearest_neighbours": [{"element": "O", "count": 4, "mean_charge": -1.29, "in_the_perfect_crystal": -1.34}]}, "+1": {"guest": 0.79, "nearest_neighbours": [{"element": "O", "count": 4, "mean_charge": -1.34, "in_the_perfect_crystal": -1.34}]}, "0": {"guest": 0.4, "nearest_neighbours": [{"element": "O", "count": 4, "mean_charge": -1.35, "in_the_perfect_crystal": -1.36}]}, "−1": {"guest": 0.04, "nearest_neighbours": [{"element": "O", "count": 4, "mean_charge": -1.35, "in_the_perfect_crystal": -1.36}]}, "−3": {"guest": -0.64, "nearest_neighbours": [{"element": "Hf", "count": 1, "mean_charge": 2.34, "in_the_perfect_crystal": 2.73}, {"element": "O", "count": 3, "mean_charge": -1.36, "in_the_perfect_crystal": -1.37}]}}}, "second_code": {"method": "Our DFT code repeated the stable states in r²SCAN as single points on VASP's structures and spins, with its own PAW files and its own energies of the elements. It then searched each for a lower electronic state, with the spin free and the atoms held. The structures, the band edges, any change in a larger supercell and any hydrogen-like estimate are taken from the first calculation, so those aren't checked.", "levels_above_valence_band": {"(+4/+3)": {"VASP_eV": 0.08, "dft_eV": 0.12, "difference_as_percent_of_the_gap": 0.7}, "(+3/+2)": {"VASP_eV": 1.22, "dft_eV": 1.31, "difference_as_percent_of_the_gap": 1.7}, "(+2/+1)": {"VASP_eV": 3.0, "dft_eV": 3.06, "difference_as_percent_of_the_gap": 1.2}, "(+1/0)": {"VASP_eV": 4.19, "dft_eV": 4.24, "difference_as_percent_of_the_gap": 0.9}, "(0/−1)": {"VASP_eV": 4.59, "dft_eV": 4.64, "difference_as_percent_of_the_gap": 0.8}, "(−1/−3)": {"VASP_eV": 5.36, "dft_eV": 5.36, "difference_as_percent_of_the_gap": 0.0}}, "formation_energy_from_the_elements_in_mid_gap": {"VASP_eV": 2.35, "dft_eV": 2.23, "difference_as_percent": -5.1}, "search_by_charge": {"+4": "It found no state more than 0.05 eV lower.", "+3": "It found no state more than 0.05 eV lower.", "+2": "It found no state more than 0.05 eV lower.", "+1": "It found no state more than 0.05 eV lower.", "0": "It found no state more than 0.05 eV lower.", "−1": "It found no state more than 0.05 eV lower.", "−3": "It found no state more than 0.05 eV lower."}}, "g0w0": {"method": "Our DFT code ran G₀W₀ from r²SCAN, without spin–orbit coupling, on the host's own cell, with a k-mesh of 3×3×3, and on the defect's closed shells, with the supercell's 72 sites and one k-point. A closed shell's quasiparticle gives the level with the atoms held, and our own code corrects that for the cell's size, taking its charge as a point. VASP's energy of the relaxation that follows is added where an electron leaves, and subtracted where one arrives. A level that takes several electrons at once is the mean of its steps. These levels weren't converged in the cell's size or checked against measurements, and a d or f level can depend strongly on the functional from which G₀W₀ starts.", "host's_gap_eV": 6.11, "levels": {"(0/−1)": {"r²SCAN's_level_as_percent_of_HSE06's_gap": 81, "G₀W₀'s_level_above_its_valence_band_eV": 4.78, "as_percent_of_its_gap": 78, "steps": [{"from_charge": -1, "to_charge": 0, "G₀W₀'s_level_with_the_atoms_held_eV": 3.93, "r²SCAN's_relaxation_energy_eV": 0.85}]}}}}, "HSE06": {"method": {"name": "HSE06 supercell at one k-point, with the atoms relaxed from where r²SCAN left them after a search in PBEsol, and also from where the other hybrid did, and from the structures that were supplied afterwards, and corrected for its size", "program": "Our DFT code, after the semilocal runs in VASP 6.6.1, with our own scripts for the search, the relaxations and the size correction", "known_error": "As it's run here, against 9 measured levels of interstitials (all in Si or Ge), this method was 0.13 eV off on average, or 12% of the gap (28% at worst), where guessing mid-gap is 26% off. Any that it didn't find in the gap (2) count as at its edge. That missed our pass mark, since it lacked over a fifth of the levels. It gave no value for 1 more. The tests of the method as it's run here weren't blind: the calculation, and our rules for which values count, were refined after results on those cases had been seen, though nothing was fitted to them."}, "values": {"host_band_gap_eV": 5.72, "stable_charges": [3, 2, 1, 0, -1, -3], "further_charges_may_be_stable": true, "transition_levels": [{"charges": "+3/+2", "above_valence_band_eV": 1.04, "below_conduction_band_eV": 4.68}, {"charges": "+2/+1", "above_valence_band_eV": 3.02, "below_conduction_band_eV": 2.71}, {"charges": "+1/0", "above_valence_band_eV": 4.65, "below_conduction_band_eV": 1.07}, {"charges": "0/-1", "above_valence_band_eV": 5.12, "below_conduction_band_eV": 0.6}, {"charges": "-1/-3", "above_valence_band_eV": 5.56, "below_conduction_band_eV": 0.16}], "capture_of_a_carrier": {"charge_before": 1, "captures": "hole", "zero_phonon_line_eV": 3.02, "relaxation_energy_eV": 1.27, "mean_phonon_energy_meV": 63, "huang_rhys_factor": 20.2, "classical_barrier_to_nonradiative_capture_eV": 0.61, "emission_peak_if_radiative_eV": 1.75, "emission_width_at_300_K_eV": 0.72}}}, "DD-RSH-CAM": {"method": {"name": "DD-RSH-CAM supercell at one k-point, with the atoms relaxed from where r²SCAN left them after a search in PBEsol, and also from where the other hybrid did, and from the structures that were supplied afterwards, and corrected for its size", "program": "Our DFT code, after the semilocal runs in VASP 6.6.1, with our own scripts for the search, the relaxations and the size correction", "known_error": "As it's run here, against 9 measured levels of interstitials (all in Si or Ge), this method was 0.23 eV off on average, or 20% of the gap (54% at worst), and mostly too high, where guessing mid-gap is 26% off. Any that it didn't find in the gap (2) count as at its edge. That missed our pass mark, since it lacked over a fifth of the levels. It gave no value for 1 more. The tests of the method as it's run here weren't blind: the calculation, and our rules for which values count, were refined after results on those cases had been seen, though nothing was fitted to them."}, "values": {"host_band_gap_eV": 6.84, "stable_charges": null, "transition_levels": [{"charges": "+3/+2", "above_valence_band_eV": 1.34, "below_conduction_band_eV": 5.5}, {"charges": "+2/+1", "above_valence_band_eV": 4.34, "below_conduction_band_eV": 2.5}, {"charges": "+1/0", "above_valence_band_eV": 5.88, "below_conduction_band_eV": 0.97}, {"charges": "0/-1", "above_valence_band_eV": 5.94, "below_conduction_band_eV": 0.9}, {"charges": "-1/-3", "above_valence_band_eV": 6.58, "below_conduction_band_eV": 0.26}], "capture_of_a_carrier": {"charge_before": 1, "captures": "hole", "zero_phonon_line_eV": 4.34, "relaxation_energy_eV": 1.03, "mean_phonon_energy_meV": 62, "huang_rhys_factor": 16.4, "classical_barrier_to_nonradiative_capture_eV": 2.69, "emission_peak_if_radiative_eV": 3.32, "emission_width_at_300_K_eV": 0.65}}}}, "formation_energy_from_the_elements_in_mid_gap": {"about": "The guest comes from its element at 0 K, and any atom that it replaces returns to its own, so no compound limits their chemical potentials. The Fermi level is in the middle of HSE06's gap, and each method has its own lowest charge there. The elements have r²SCAN's structures and magnetic orders in each method, but for weak moments and moves worth under 0.05 eV, and any change that r²SCAN found in a larger supercell is added in each. Unless it's noted otherwise, the r²SCAN and rev-vdW-DF2 values are VASP's, shifted by our DFT code's difference from it on single points in r²SCAN. The HSE06 value comes from the same code and supercells as its levels, with no dispersion forces. The rev-vdW-DF2 value comes from single points in VASP on r²SCAN's structures and spins, at each charge within 0.5 eV of the lowest in r²SCAN. HSE06's and rev-vdW-DF2's formation energies haven't been checked against measurements. HSE06's value rests on elemental Co, and a hybrid is poorly suited to a magnetic metal.", "r²SCAN": {"program": "VASP, shifted towards our DFT code", "charge": 2, "energy_eV": 2.23}, "HSE06": {"program": "our DFT code", "charge": 2, "energy_eV": 1.61, "by_charge_with_fermi_level_at_valence_band_top_eV": {"+3": -5.16, "+2": -4.11, "+1": -1.09, "0": 3.56, "−1": 8.68, "−3": 19.8}}, "rev-vdW-DF2": {"program": "VASP, shifted towards our DFT code", "charge": 2, "energy_eV": 2.63}, "agreement": {"on_the_sign": "they agree", "spread_eV": 1.02, "spread_as_percent_of_the_mean_size": 47}}, "explaining_quantities": {"about": "These are for the first supercell, and the charges that came out stable, except those whose energy is only an estimate. Each functional relaxes from the last one's structure, and stops once it's predicted to gain under 8 meV more (16 in r²SCAN, after its first step), so distances may be a few hundredths of an Å off its own minimum, or still the last one's. One k-point can split bonds that should be equal, by as much as 6% for a soft centre in a narrow gap, and so a splitting of that size doesn't show a real distortion. A guest's move off its site may be false too. Orbitals are Kohn–Sham ones at the supercell's one k-point, which misses the band edges, and count from that functional's own valence-band top with no correction for the cell's charge, so they aren't transition levels. The nearest atoms needn't all be bonded.", "host_band_edges_on_r²SCAN's_structure_with_the_mean_potentials_aligned": {"r²SCAN": {"valence_band_top_eV": 0.0, "conduction_band_bottom_eV": 4.55}, "HSE06": {"valence_band_top_eV": -0.7, "conduction_band_bottom_eV": 4.98}}, "host_static_permittivity_in_r²SCAN_principal_values": [14.6, 18.2, 20.1], "r²SCAN": {"moments_and_shares": "within VASP's atomic spheres", "by_charge": {"+4": {"nearest_atoms_Å": {"O": [1.77, 1.77, 1.84, 1.84]}, "largest_move_of_a_host_atom_Å": 0.36, "the_cell's_moment_μB": 3, "moment_on_the_guest_μB": 2.08, "highest_filled_orbital": {"eV": -0.19, "percent_on_the_guest": 0}, "lowest_empty_orbital": {"eV": 0.16, "percent_on_the_guest": 55}}, "+3": {"nearest_atoms_Å": {"O": [1.83, 1.83, 1.84, 1.85]}, "largest_move_of_a_host_atom_Å": 0.33, "the_cell's_moment_μB": 2, "moment_on_the_guest_μB": 1.78, "highest_filled_orbital": {"eV": 0.0, "percent_on_the_guest": 54}, "lowest_empty_orbital": {"eV": 1.24, "percent_on_the_guest": 79}}, "+2": {"nearest_atoms_Å": {"O": [1.88, 1.88, 1.9, 1.89]}, "largest_move_of_a_host_atom_Å": 0.26, "the_cell's_moment_μB": 1, "moment_on_the_guest_μB": 1.0, "highest_filled_orbital": {"eV": 0.95, "percent_on_the_guest": 78}, "lowest_empty_orbital": {"eV": 2.91, "percent_on_the_guest": 89}}, "+1": {"is_settled": false, "no_atom_moved_in_this_functional": true, "nearest_atoms_Å": {"O": [1.99, 2.0, 2.02, 2.02], "Hf": [2.47, 2.47]}, "largest_move_of_a_host_atom_Å": 0.21, "the_cell's_moment_μB": 2, "moment_on_the_guest_μB": 1.87, "highest_filled_orbital": {"eV": 2.26, "percent_on_the_guest": 69}, "lowest_empty_orbital": {"eV": 4.13, "percent_on_the_guest": 84}}, "0": {"nearest_atoms_Å": {"O": [1.91, 1.97, 2.03, 2.11]}, "largest_move_of_a_host_atom_Å": 0.21, "the_cell's_moment_μB": 1, "moment_on_the_guest_μB": 1.25, "highest_filled_orbital": {"eV": 2.76, "percent_on_the_guest": 55}, "lowest_empty_orbital": {"eV": 4.29, "percent_on_the_guest": 70}}, "-1": {"nearest_atoms_Å": {"O": [1.88, 1.95, 2.02, 2.29]}, "largest_move_of_a_host_atom_Å": 0.25, "the_cell's_moment_μB": 0, "highest_filled_orbital": {"eV": 3.19, "percent_on_the_guest": 84}, "lowest_empty_orbital": {"eV": 4.84, "percent_on_the_guest": 1}}, "-3": {"nearest_atoms_Å": {"O": [1.99, 2.06, 2.11], "Hf": [2.41]}, "largest_move_of_a_host_atom_Å": 1.08, "the_cell's_moment_μB": 0, "highest_filled_orbital": {"eV": 3.12, "percent_on_the_guest": 77}, "lowest_empty_orbital": {"eV": 4.84, "percent_on_the_guest": 0}}}}, "HSE06": {"moments_and_shares": "Hirshfeld's and Voronoi's, in our DFT code", "by_charge": {"+3": {"nearest_atoms_Å": {"O": [1.82, 1.82, 1.83, 1.84]}, "largest_move_of_a_host_atom_Å": 0.33, "the_cell's_moment_μB": 2, "moment_on_the_guest_μB": 1.84, "highest_filled_orbital": {"eV": -0.17, "percent_on_the_guest": 1}, "lowest_empty_orbital": {"eV": 2.92, "percent_on_the_guest": 76}}, "+2": {"nearest_atoms_Å": {"O": [1.87, 1.87, 1.89, 1.89]}, "largest_move_of_a_host_atom_Å": 0.26, "the_cell's_moment_μB": 1, "moment_on_the_guest_μB": 0.97, "highest_filled_orbital": {"eV": 0.24, "percent_on_the_guest": 58}, "lowest_empty_orbital": {"eV": 4.92, "percent_on_the_guest": 79}}, "+1": {"nearest_atoms_Å": {"O": [2.0, 2.0, 2.03, 2.03], "Hf": [2.47, 2.48]}, "largest_move_of_a_host_atom_Å": 0.21, "the_cell's_moment_μB": 2, "moment_on_the_guest_μB": 1.87, "highest_filled_orbital": {"eV": 1.91, "percent_on_the_guest": 79}, "lowest_empty_orbital": {"eV": 5.79, "percent_on_the_guest": 6}}, "0": {"nearest_atoms_Å": {"O": [1.91, 1.98, 2.02, 2.13]}, "largest_move_of_a_host_atom_Å": 0.22, "the_cell's_moment_μB": 1, "moment_on_the_guest_μB": 1.4, "highest_filled_orbital": {"eV": 3.34, "percent_on_the_guest": 40}, "lowest_empty_orbital": {"eV": 5.9, "percent_on_the_guest": 13}}, "-1": {"nearest_atoms_Å": {"O": [1.88, 1.94, 2.03, 2.29]}, "largest_move_of_a_host_atom_Å": 0.28, "the_cell's_moment_μB": 0, "highest_filled_orbital": {"eV": 3.21, "percent_on_the_guest": 54}, "lowest_empty_orbital": {"eV": 6.01, "percent_on_the_guest": 0}}, "-3": {"nearest_atoms_Å": {"O": [1.99, 2.06, 2.1], "Hf": [2.43]}, "largest_move_of_a_host_atom_Å": 1.09, "the_cell's_moment_μB": 0, "moment_on_the_guest_μB": 0.83, "highest_filled_orbital": {"eV": 4.01, "percent_on_the_guest": 45}, "lowest_empty_orbital": {"eV": 6.01, "percent_on_the_guest": 0}}}}, "DD-RSH-CAM": {"moments_and_shares": "Hirshfeld's and Voronoi's, in our DFT code", "by_charge": {"+5": {"is_settled": false, "nearest_atoms_Å": {"O": [1.82, 1.82, 1.82, 1.83]}, "largest_move_of_a_host_atom_Å": 0.33, "the_cell's_moment_μB": 4, "moment_on_the_guest_μB": 2.06, "highest_filled_orbital": {"eV": -0.12, "percent_on_the_guest": 0}, "lowest_empty_orbital": {"eV": 3.3, "percent_on_the_guest": 0}}, "+3": {"is_settled": false, "nearest_atoms_Å": {"O": [1.81, 1.81, 1.82, 1.82]}, "largest_move_of_a_host_atom_Å": 0.34, "the_cell's_moment_μB": 2, "moment_on_the_guest_μB": 2.05, "highest_filled_orbital": {"eV": -0.17, "percent_on_the_guest": 0}, "lowest_empty_orbital": {"eV": 4.33, "percent_on_the_guest": 45}}, "+2": {"is_settled": false, "nearest_atoms_Å": {"O": [1.94, 1.93, 1.96, 1.96]}, "largest_move_of_a_host_atom_Å": 0.29, "the_cell's_moment_μB": 3, "moment_on_the_guest_μB": 2.71, "highest_filled_orbital": {"eV": 0.19, "percent_on_the_guest": 16}, "lowest_empty_orbital": {"eV": 6.71, "percent_on_the_guest": 40}}, "+1": {"is_settled": false, "nearest_atoms_Å": {"O": [1.99, 1.99, 2.04, 2.04], "Hf": [2.47, 2.47]}, "largest_move_of_a_host_atom_Å": 0.21, "the_cell's_moment_μB": 2, "moment_on_the_guest_μB": 1.98, "highest_filled_orbital": {"eV": 1.96, "percent_on_the_guest": 71}, "lowest_empty_orbital": {"eV": 6.91, "percent_on_the_guest": 6}}, "0": {"is_settled": false, "nearest_atoms_Å": {"O": [1.95, 2.0, 2.02, 2.16]}, "largest_move_of_a_host_atom_Å": 0.23, "the_cell's_moment_μB": 1, "moment_on_the_guest_μB": 1.72, "highest_filled_orbital": {"eV": 4.1, "percent_on_the_guest": 26}, "lowest_empty_orbital": {"eV": 6.88, "percent_on_the_guest": 14}}, "-1": {"is_settled": false, "nearest_atoms_Å": {"O": [1.99, 2.04, 2.15, 2.18]}, "largest_move_of_a_host_atom_Å": 0.33, "the_cell's_moment_μB": 2, "moment_on_the_guest_μB": 1.94, "highest_filled_orbital": {"eV": 4.69, "percent_on_the_guest": 24}, "lowest_empty_orbital": {"eV": 7.11, "percent_on_the_guest": 0}}, "-3": {"is_settled": false, "nearest_atoms_Å": {"O": [2.0, 2.1, 2.11], "Hf": [2.48]}, "largest_move_of_a_host_atom_Å": 1.08, "the_cell's_moment_μB": 0, "moment_on_the_guest_μB": 1.58, "highest_filled_orbital": {"eV": 4.99, "percent_on_the_guest": 26}, "lowest_empty_orbital": {"eV": 7.12, "percent_on_the_guest": 2}}}}}, "structure": {"host": {"relaxed_in": "r²SCAN", "relaxed_by": "our DFT code", "cell": {"a": 5.113, "b": 5.182, "c": 5.295, "beta": 99.47}, "sites": [["Hf", "4e", 0.2237, 0.0419, 0.2917], ["O", "4e", 0.052, 0.7423, 0.5215], ["O", "4e", 0.4299, 0.1661, 0.6561]], "starting_structure": "a measured one from the Crystallography Open Database"}, "defect_in_r²SCAN": {"supercell_vectors_Å": [[5.978, -5.182, -5.23], [5.978, 5.182, -5.23], [3.385, 0.0, 10.441]], "the_16_nearest_atoms_from_the_guest_by_charge_Å": {"+4": [["O", -0.07, 0.77, -1.59], ["O", 0.06, -0.78, 1.59], ["O", -0.5, 1.58, 0.8], ["O", 0.48, -1.58, -0.8], ["O", 2.23, 1.17, -0.11], ["O", -2.26, -1.19, 0.12], ["Hf", 1.98, -0.25, -1.69], ["Hf", -1.99, 0.24, 1.69], ["Hf", -1.35, 2.5, -1.09], ["Hf", 1.34, -2.51, 1.09], ["O", 2.84, -1.3, 0.06], ["O", -2.85, 1.29, -0.06], ["Hf", 1.29, 2.82, 1.11], ["Hf", -1.31, -2.83, -1.11], ["O", 1.84, 1.32, 2.5], ["O", -1.86, -1.33, -2.5]], "+3": [["O", -0.49, 1.58, 0.79], ["O", 0.45, -1.59, -0.79], ["O", 0.0, -0.82, 1.65], ["O", -0.04, 0.8, -1.67], ["O", 2.25, 1.19, -0.14], ["Hf", 1.92, -0.23, -1.7], ["Hf", -1.96, 0.2, 1.68], ["O", -2.32, -1.23, 0.13], ["Hf", 1.29, -2.49, 1.1], ["Hf", -1.33, 2.46, -1.12], ["O", 2.8, -1.29, 0.05], ["O", -2.84, 1.26, -0.07], ["Hf", 1.28, 2.81, 1.1], ["Hf", -1.32, -2.84, -1.11], ["O", 1.84, 1.31, 2.48], ["O", -1.88, -1.34, -2.49]], "+2": [["O", 0.47, -1.64, -0.8], ["O", -0.49, 1.63, 0.8], ["O", -0.02, 0.82, -1.71], ["O", 0.01, -0.82, 1.71], ["Hf", 1.87, -0.21, -1.67], ["Hf", -1.89, 0.2, 1.66], ["O", 2.3, 1.23, -0.13], ["O", -2.32, -1.25, 0.13], ["Hf", -1.29, 2.43, -1.1], ["Hf", 1.28, -2.44, 1.09], ["O", 2.82, -1.27, 0.07], ["O", -2.83, 1.26, -0.07], ["Hf", 1.27, 2.82, 1.1], ["Hf", -1.29, -2.83, -1.1], ["O", 1.86, 1.32, 2.49], ["O", -1.87, -1.33, -2.49]], "+1, not settled": [["O", -0.54, 1.72, 0.85], ["O", 0.5, -1.73, -0.85], ["O", -0.02, 0.88, -1.82], ["O", -0.01, -0.9, 1.81], ["Hf", 1.81, -0.22, -1.67], ["Hf", -1.83, 0.19, 1.65], ["O", 2.29, 1.23, -0.13], ["O", -2.32, -1.26, 0.12], ["Hf", -1.28, 2.39, -1.08], ["Hf", 1.25, -2.41, 1.07], ["O", 2.82, -1.28, 0.07], ["O", -2.85, 1.25, -0.08], ["Hf", 1.24, 2.81, 1.1], ["Hf", -1.26, -2.83, -1.11], ["O", 1.85, 1.32, 2.49], ["O", -1.88, -1.34, -2.49]], "0": [["O", -0.89, -1.37, 0.98], ["O", 1.45, 0.87, -1.0], ["O", -1.41, 1.46, 0.01], ["O", 1.01, 0.96, 1.59], ["Hf", 0.41, 2.54, 0.22], ["Hf", 0.88, -0.64, -2.44], ["Hf", -2.58, -0.18, 0.68], ["Hf", 2.6, -0.22, 0.63], ["Hf", 0.46, -2.72, 0.15], ["O", -0.29, -2.18, -1.76], ["O", -0.88, 0.46, -2.64], ["O", 2.15, -1.72, -0.85], ["Hf", -0.03, -0.63, 2.86], ["O", 1.55, -1.72, 1.88], ["O", -1.75, 0.43, 2.54], ["Hf", -2.07, 2.0, -1.98]], "-1": [["O", -0.85, -1.36, 0.99], ["O", 1.45, 0.9, -0.95], ["O", -1.36, 1.5, 0.0], ["O", 1.1, 1.07, 1.69], ["Hf", 0.82, -0.61, -2.38], ["Hf", -2.5, -0.16, 0.65], ["Hf", 0.44, 2.55, 0.25], ["Hf", 2.59, -0.19, 0.66], ["Hf", 0.49, -2.66, 0.12], ["O", 2.19, -1.7, -0.83], ["O", -0.87, 0.54, -2.71], ["Hf", 0.01, -0.59, 2.84], ["O", -0.23, -2.27, -1.84], ["O", 1.59, -1.68, 1.9], ["O", -1.71, 0.47, 2.53], ["Hf", -2.04, 2.04, -1.97]], "-3": [["O", -1.38, 1.42, -0.16], ["O", 1.08, 0.99, 1.46], ["O", 1.52, 0.86, -1.19], ["Hf", -2.32, -0.41, 0.51], ["Hf", 0.44, 2.48, 0.03], ["Hf", 2.56, -0.28, 0.44], ["Hf", -0.07, -0.72, 2.53], ["Hf", 0.29, -2.66, 0.03], ["Hf", 0.79, -0.7, -2.48], ["O", -1.25, -2.13, 1.31], ["O", 2.13, -1.79, -0.99], ["O", 1.61, -1.81, 1.75], ["O", -1.79, 0.35, 2.4], ["O", -0.88, 0.45, -2.89], ["O", -0.29, -2.37, -2.0], ["Hf", -2.06, 1.91, -2.11]]}}}, "notes": {"on all the methods": ["Charges from +5 to −3 were calculated, in a supercell of 72 atoms whose images lie 9.5 Å apart. There, at one mean-value k-point, away from Γ, VASP relaxed 136 defect structures with PBEsol, and then, with r²SCAN, the best at each charge that the defect held. A relaxation stops, often at its first step in the second functional, once it is predicted to gain under 4 meV more in the first or 8 meV in the second (16 after its first step), and that gain is counted. One that runs out of steps may have up to 50 meV left. The size correction (after Kumagai and Oba) uses a static permittivity of 15 to 20 by axis. Of the structures in PBEsol, 72 began from random places, at charges of +4, +3, +2, +1, 0 and −1. Where PBEsol left other forms near the best there, the lowest few were relaxed in r²SCAN too. Last, six in PBEsol began from the best structure of a nearby charge. That stage found no clearly lower state that is counted. After all that, two more structures were supplied, since other runs of ours suggested a lower state or a further stable charge. At −2 and −3 there were two from a separate search of ours for the same defect, in r²SCAN and HSE06, whose moves of the atoms were copied from a wider supercell. Each was relaxed in r²SCAN in the first supercell. At −2 and −3 it gave the only state that the defect holds by itself in r²SCAN. This study's search in PBEsol hadn't reached −2 and −3. No such find was supplied at other charges.", "With r²SCAN, VASP also ran the states that are stable or nearly so in a larger supercell, of 144 atoms whose images lie 12.4 Å apart, but not every run there finished and came to rest. So they all keep the first cell's energies.", "But for what was supplied, only its likeliest places and some random ones were calculated, so a lower one may have been missed.", "A guest that takes a host atom's site, and leaves that atom between the others, can count as this defect too, but the search often misses such forms. The values aren't compared with those of the two as separate defects, which may cost less.", "Only the nearest neighbours are listed, so longer bonds may be left out.", "Every value leaves out spin–orbit coupling, which in r²SCAN hardly changes the host's gap.", "The host was relaxed with its symmetry kept. On a coarser k-mesh that both codes took, VASP's gap with the supercell's PAW files differs from our DFT code's in HSE06 by −0.087 eV (−1.5%), and in DD-RSH-CAM by −0.165 eV (−2.4%). The conduction-band bottom is set by our DFT code's gap, so depths below it from VASP's cells would change by as much against VASP's own.", "DD-RSH-CAM's share of exact exchange comes from the electronic permittivity in r²SCAN, and wasn't made self-consistent. Fitted to the screening in the random-phase approximation on r²SCAN's bands, its inverse range is 1.51 Å⁻¹.", "The search can still miss a lower structure. In 91 settled defects of a random sample, twelve further random starting structures at each charge that they held lowered the least energy at some Fermi level by over 0.1 eV in 11, in r²SCAN's first supercell. The median of those falls was 0.4 eV (17% of the gap), and the largest 1.9 eV. Counting unstable charges too, 27 of 424 states fell by over 0.1 eV. This record's values include no such further random structures.", "To scale any error here, 0.1 eV is 1.8% of this crystal's gap in HSE06. The tests and other runs of ours that the methods' notes cite mostly used earlier builds of the programs."], "on r²SCAN": ["Aligned by the mean electrostatic potential, HSE06's valence-band top lies 0.70 eV below r²SCAN's, and its conduction-band bottom 0.43 eV above r²SCAN's, whose gap is 4.55 eV with the supercell's settings. Unless it is said below, a deep level stays put while those edges move, so its depth changes by that edge's shift.", "The level (−1/−3) takes more than one electron at once (negative U), and there the charge −2 lies 0.40 eV higher.", "At a charge of +3, with two unpaired electrons and 90% of the atoms' spin on one Co, it has 4 O at 1.84 Å. At a charge of +2, with one unpaired electron and 87% of the atoms' spin on one Co, it has 4 O at 1.89 Å. At a charge of +4, with three unpaired electrons and 71% of the atoms' spin on one Co, it has 4 O at 1.77 to 1.84 Å. At a charge of +1, with two unpaired electrons and 88% of the atoms' spin on one Co, it has 4 O at 1.99 to 2.02 Å. At a charge of 0, with one unpaired electron and 77% of the atoms' spin on one Co, it has 4 O at 1.91 to 2.11 Å.", "At a charge of +1 the defect can capture a hole from the valence-band top, which frees 3.00 eV. Of that relaxation, 0.38 eV is the correction for the cell's size, mostly for the ions' polarisation beyond it. The motion and its forces are only those within the cell. By the forces that set off that motion, the phonons' mean energy is 62 meV, and so the Huang–Rhys factor is 19. That makes the band 0.63 eV wide at half its height in the cold, and 0.69 eV at 300 K. The two states' parabolas cross 0.74 eV up, which is the classical barrier to capture without light. Any error in HSE06's gap passes into these energies. Stiff modes rule the phonons' mean energy, so the Huang–Rhys factor is a lower bound. This isn't the light of a transition within Co's own d or f shells, which wasn't calculated. The hole is taken from its band's edge, though by this method it first traps itself in this crystal, by 0.40 eV, which would lower the zero-phonon line by as much. In our tests of an earlier version of this method in GaN, emission peaks were 0.15 to 0.9 eV too low, or 4 to 26% of its gap.", "At a charge of +3 at least one starting structure didn't settle, or moved atoms too far out for this cell, and is left out. Where Co has a partly filled d or f shell, its levels are less sure, since r²SCAN misplaces such a shell. The spin isn't settled, since with no unpaired electrons the charge of +1 lies only about 0.11 eV higher than with two. At a charge of +5 a state with four unpaired electrons lay lowest in PBEsol, but had some of its charge in a band. So the one that was kept, with two unpaired electrons, may be an excited state, and that charge more stable than it seems. That near the valence-band top, and at so high a charge, (+4/+3) may not lie in the gap at all, given the error of the correction for the cell's size. The study stops at a charge of −3, though the defect may have room for more electrons. So a level may be missing, and the formation energy too high where the Fermi level is high.", "No formation energy is given at a charge of +5, where the spin that lay lowest in PBEsol had some of its charge in a band, so that the one that was kept may be an excited state.", "With the Fermi level less than 1.73 eV above the valence-band top its energy is below zero, so it would form until it had pushed the Fermi level back.", "The size correction reaches 2.4 eV, so the energy at a charge of +4 and +3 is less sure. The level (+4/+3) lies inside r²SCAN's own valence band, and would leave the gap if it moved with that edge to HSE06's. The level (−1/−3) lies inside r²SCAN's own conduction band, and would leave the gap if it moved with that edge to HSE06's. By this method, the last hole at a charge of +4 is bound hardly more deeply, if at all, than one that traps itself in the perfect crystal, which gains 0.40 eV with its self-interaction avoided. So it may belong or pass to the host, and that charge may not be stable. Its structure at a charge of −1 and −3 isn't described here, and may differ by bonds that are broken or made. HSE06 often makes so wide a gap too narrow, by a few tenths of an eV or, in the widest, by over 2 eV, so levels may lie further from one edge or both than is given, and one just inside the true gap may be missed. The edges' error also passes into the formation energies of charged states, and of those with a shallow or localised carrier.", "The chemical potentials rest on energies at 0 K in r²SCAN, by our DFT code, of the elements, the host and any competing phases, each relaxed within its symmetry and searched for lower magnetic states in small cells. Those phases were picked from lists of known and predicted crystals by earlier calculations and learned potentials' estimates, so one may have been missed. Unmeasured cells that seem to be only the host with a little of the guest weren't counted."], "on HSE06": ["Our DFT code then relaxed the perfect cell and 15 of the defect's structures in HSE06, on the same lattice. The perfect cell's atoms hardly moved. The valence-band top and the gap of 5.72 eV are HSE06's by our DFT code for the crystal's own cell, whose atoms were relaxed likewise, but on a k-mesh and with its symmetry kept. That widened the gap by 0.04 eV.", "At each structure's end our DFT code searched for a lower electronic state, with the net spin free. The atoms were held in that search, so it can miss a state that is lower only once they have moved. For the states that count it found none more than 0.03 eV lower.", "At a charge of +5 the defect was also relaxed from the structure and spin that it has in DD-RSH-CAM, which gave no clearly lower state that it holds tightly. At a charge of +2 the defect was also relaxed from the structure and spin that it has in DD-RSH-CAM, which gave no clearly lower state that it holds tightly. At a charge of −1 the defect was also relaxed from the structure and spin that it has in DD-RSH-CAM, which gave no clearly lower state that it holds tightly. Last, this hybrid relaxed the defect straight from each supplied structure. At −2 and −3 that gave the state that counts, whose gain on relaxing is from there.", "As the Fermi level rises through the gap, the defect's charge goes from +3 to +2, then +1, then 0, then −1, then −3. (+3/+2) lies 1.04 eV above the valence-band top and 4.68 eV below the conduction-band bottom. (+2/+1) lies 3.02 eV above the valence-band top and 2.71 eV below the conduction-band bottom. (+1/0) lies 4.65 eV above the valence-band top and 1.07 eV below the conduction-band bottom. (0/−1) lies 5.12 eV above the valence-band top and 0.60 eV below the conduction-band bottom. (−1/−3) lies 5.56 eV above the valence-band top and 0.16 eV below the conduction-band bottom. It takes more than one electron at once, but there the charge −2 lies 0.05 eV higher, so near that a negative U isn't shown.", "Counting from the valence-band top, the study from r²SCAN's energies, in HSE06's gap of 5.68 eV on r²SCAN's structure, has (+4/+3) at 0.08 eV; (+3/+2) at 1.22 eV; (+2/+1) at 3.00 eV; (+1/0) at 4.19 eV; (0/−1) at 4.59 eV; (−1/−3) at 5.35 eV.", "At a charge of +3, with two unpaired electrons and 91% of the atoms' spin on one Co, it has 4 O at 1.83 Å. At a charge of +2, with one unpaired electron and 91% of the atoms' spin on one Co, it has 4 O at 1.88 Å. At a charge of +1, with two unpaired electrons and 89% of the atoms' spin on one Co, it has 4 O at 2.00 to 2.03 Å. At a charge of 0, with one unpaired electron and 73% of the atoms' spin on one Co, it has 4 O at 1.91 to 2.13 Å. At a charge of −1, it has 3 O at 1.88 to 2.03 Å.", "The defect's own relaxation in HSE06 gained 1.08 eV at +5, 0.07 eV at +4, 0.02 eV at +3, 0.01 eV at +2, 0.01 eV at +1, 0.01 eV at 0, 0.04 eV at −1, 0.30 eV at −2 and 0.39 eV at −3.", "At a charge of +1 the defect can capture a hole from the valence-band top, which frees 3.02 eV. The atoms then move, by 2.0 amu^½ Å in mass-weighted distance, and give 1.27 eV to phonons, so the emission peaks at 1.75 eV. Of that relaxation, 0.33 eV is the correction for the cell's size, mostly for the ions' polarisation beyond it. The motion and its forces are only those within the cell. By the forces that set off that motion, the phonons' mean energy is 63 meV, and so the Huang–Rhys factor is 20. That makes the band 0.66 eV wide at half its height in the cold, and 0.72 eV at 300 K. The two states' parabolas cross 0.61 eV up, which is the classical barrier to capture without light. Any error in HSE06's gap passes into these energies. Stiff modes rule the phonons' mean energy, so the Huang–Rhys factor is a lower bound. This isn't the light of a transition within Co's own d or f shells, which wasn't calculated. This hybrid's light, as it's calculated here, wasn't checked against measurement.", "At a charge of +3 at least one starting structure didn't settle, or moved atoms too far out for this cell, and is left out. Where Co has a partly filled d or f shell, its levels are less sure, since its starting structures and spins come mostly from semilocal functionals, and a hybrid too can misplace such a shell. That near the conduction-band bottom, and at so high a charge, (−1/−3) may not lie in the gap at all, given the error of the correction for the cell's size. The study stops at a charge of −3, though the defect may have room for more electrons. So a level may be missing where the Fermi level is high.", "HSE06 often makes so wide a gap too narrow, by a few tenths of an eV or, in the widest, by over 2 eV, so levels may lie further from one edge or both than is given, and one just inside the true gap may be missed."], "on DD-RSH-CAM": ["Our DFT code then relaxed the perfect cell and 15 of the defect's structures in DD-RSH-CAM, on the same lattice. The perfect cell's atoms moved by up to 0.02 Å, which gained 0.04 eV, and the defect's structures were given the same moves beforehand. The valence-band top and the gap of 6.84 eV are DD-RSH-CAM's by our DFT code for the crystal's own cell, whose atoms were relaxed likewise, but on a k-mesh and with its symmetry kept. That widened the gap by 0.09 eV. DD-RSH-CAM's share of exact exchange falls from 100% at short range to 22% at long range, which is the inverse of the crystal's electronic permittivity, and is half way between at 0.3 Å. Where a band edge is made of d levels whose shell isn't full, DD-RSH-CAM's gap can be far too wide: by 1 to 3 eV in the monoxides from MnO to NiO (Liu et al., 2020, J. Phys.: Condens. Matter 32, 015502). In our tests it is 0.7 eV too wide in TiO₂, whose shell is empty, and in LiCoO₂, whose cobalt has no moment, it is 6.5 eV where HSE06 gives 4.2.", "A charge of +5 isn't counted, since its last carriers may belong to the host, and stay near the defect only in so small a cell. But it may be a real state of the defect.", "At each structure's end our DFT code searched for a lower electronic state, with the net spin free. The atoms were held in that search, so it can miss a state that is lower only once they have moved. At a charge of +2 the state that counts is that search's, with three unpaired electrons, and lies 0.57 eV below the state with one unpaired electron from which the search began, which is part of its gain on relaxing. At a charge of −1 the state that counts is that search's, with two unpaired electrons, and lies 1.12 eV below the state with no net spin from which the search began, which is part of its gain on relaxing.", "At a charge of +5 the defect was also relaxed from the structure and spin that it has in HSE06, which gave no clearly lower state that it holds tightly. At a charge of +2 the defect was also relaxed from the structure and spin that it has in HSE06, which gave no clearly lower state that it holds tightly. At a charge of −1 the defect was also relaxed from the structure and spin that it has in HSE06, which gave no clearly lower state that it holds tightly. Last, this hybrid relaxed the defect straight from each supplied structure. At −2 and −3 that gave the state that counts, whose gain on relaxing is from there.", "As the Fermi level rises through the gap, the defect's charge seems to go from +5 to +3, then +2, then +1, then 0, then −1, then −3. (+5/+3) isn't settled, and came out 0.88 eV above the valence-band top and 5.97 eV below the conduction-band bottom. It takes more than one electron at once (negative U), and there the charge +4 lies 0.99 eV higher. (+3/+2) lies 1.34 eV above the valence-band top and 5.50 eV below the conduction-band bottom. (+2/+1) lies 4.34 eV above the valence-band top and 2.50 eV below the conduction-band bottom. (+1/0) lies 5.88 eV above the valence-band top and 0.97 eV below the conduction-band bottom. (0/−1) lies 5.94 eV above the valence-band top and 0.90 eV below the conduction-band bottom. (−1/−3) lies 6.58 eV above the valence-band top and 0.26 eV below the conduction-band bottom. It takes more than one electron at once, but there the charge −2 lies 0.07 eV higher, so near that a negative U isn't shown.", "Counting from the valence-band top, the study from r²SCAN's energies, in HSE06's gap of 5.7 eV, has (+4/+3) at 0.08 eV; (+3/+2) at 1.22 eV; (+2/+1) at 3.00 eV; (+1/0) at 4.19 eV; (0/−1) at 4.59 eV; (−1/−3) at 5.35 eV. That puts (+4/+3) 5.60 eV, (+3/+2) 4.47 eV, (+2/+1) 2.69 eV, (+1/0) 1.49 eV, (0/−1) 1.10 eV and (−1/−3) 0.33 eV below HSE06's conduction-band bottom.", "At a charge of +3, with two unpaired electrons and 90% of the atoms' spin on one Co, it has 4 O at 1.82 Å. At a charge of +2, with three unpaired electrons and 90% of the atoms' spin on one Co, it has 4 O at 1.93 to 1.96 Å. At a charge of +5, with four unpaired electrons and 87% of the atoms' spin on one Co and two O, it has 4 O at 1.82 Å. At a charge of +1, with two unpaired electrons and 90% of the atoms' spin on one Co, it has 4 O at 1.99 to 2.04 Å. At a charge of 0, with one unpaired electron and 68% of the atoms' spin on one Co, it has 4 O at 1.95 to 2.16 Å.", "The defect's own relaxation in DD-RSH-CAM gained 1.65 eV at +5, 0.11 eV at +4, 0.05 eV at +3, 0.60 eV at +2, 0.01 eV at +1, 0.07 eV at 0, 1.37 eV at −1, 0.37 eV at −2 and 0.51 eV at −3.", "At a charge of +1 the defect can capture a hole from the valence-band top, which frees 4.34 eV. The atoms then move, by 2.2 amu^½ Å in mass-weighted distance, and give 1.03 eV to phonons, so the emission peaks at 3.32 eV. Of that relaxation, 0.34 eV is the correction for the cell's size, mostly for the ions' polarisation beyond it. The motion and its forces are only those within the cell. By the forces that set off that motion, the phonons' mean energy is 62 meV, and so the Huang–Rhys factor is 16. That makes the band 0.60 eV wide at half its height in the cold, and 0.65 eV at 300 K. The two states' parabolas cross 2.7 eV up, which is the classical barrier to capture without light. Any error in DD-RSH-CAM's gap passes into these energies. Stiff modes rule the phonons' mean energy, so the Huang–Rhys factor is a lower bound. This isn't the light of a transition within Co's own d or f shells, which wasn't calculated. This hybrid's light, as it's calculated here, wasn't checked against measurement.", "At a charge of +3 at least one starting structure didn't settle, or moved atoms too far out for this cell, and is left out. Where Co has a partly filled d or f shell, its levels are less sure, since its starting structures and spins come mostly from semilocal functionals, and a hybrid too can misplace such a shell. That near the conduction-band bottom, and at so high a charge, (−1/−3) may not lie in the gap at all, given the error of the correction for the cell's size. At a charge of +5 the correction for the cell's size is 1.8 eV. It takes the charge as a point, and hasn't been tested here at so high a charge, so what rests on that state is less sure than usual. The study stops at a charge of −3, though the defect may have room for more electrons. So a level may be missing where the Fermi level is high.", "The charge 0 is stable by only 0.03 eV, which is within this method's error, so it may not be stable at all.", "The search can miss holes that are trapped on separate anions, and the hybrid was given a further start for them only where its notes say so, on one choice of atoms. So a state with several holes may lie lower than any here, by some tenths of an eV or more, which would move or add levels on the valence band's side.", "No charge more positive than +5 was calculated, though it may reach one, so a level may be missing, and the formation energy too high."]}, "run_times": ["HSE06 single point, with a search for lower states, in our DFT code (72 atoms): 22 s on one H100.", "HSE06 relaxation, with a search for lower states, in our DFT code (72 atoms): 14 s on one H100.", "HSE06 band edges of the host in our DFT code (12 atoms): 18 s on 16 vCPUs (AMD EPYC).", "HSE06 relaxation of the host's own cell in our DFT code (12 atoms): 77 s on 8 vCPUs (AMD EPYC).", "HSE06 band edges of the host in our DFT code (12 atoms): 34 s on 8 vCPUs (AMD EPYC).", "HSE06 relaxation, with a search for lower states, in our DFT code, 14 runs (72 to 73 atoms): 14 to 74 s each on one H200.", "DD-RSH-CAM single point, with a search for lower states, in our DFT code (72 atoms): 31 s on one H100.", "DD-RSH-CAM relaxation, with a search for lower states, in our DFT code (72 atoms): 22 s on one H100.", "DD-RSH-CAM band edges of the host in our DFT code (12 atoms): 44 s on 16 vCPUs (AMD EPYC).", "DD-RSH-CAM relaxation of the host's own cell in our DFT code (12 atoms): 110 s on 8 vCPUs (AMD EPYC).", "DD-RSH-CAM band edges of the host in our DFT code (12 atoms): 155 s on 8 vCPUs (Intel Xeon).", "DD-RSH-CAM relaxation, with a search for lower states, in our DFT code, 14 runs (72 to 73 atoms): 20 to 194 s each on one H200.", "HSE06 relaxation, with a search for lower states, in our DFT code, 2 runs (73 atoms): 1,272 to 4,541 s each on 8 vCPUs (AMD EPYC, Intel Xeon).", "HSE06 single point, with a search for lower states, in our DFT code (73 atoms): 40 s on one H200.", "DD-RSH-CAM relaxation, with a search for lower states, in our DFT code, 2 runs (73 atoms): 2,704 to 3,766 s each on 8 vCPUs (AMD EPYC).", "DD-RSH-CAM single point, with a search for lower states, in our DFT code (73 atoms): 54 s on one H200.", "HSE06 single point of a reference in our DFT code (2 atoms): 372 s on 8 vCPUs (AMD EPYC).", "r²SCAN single point, with a search for lower states, in our DFT code, 8 runs (72 to 73 atoms): 40 to 486 s each on 8 vCPUs (AMD EPYC, Intel Xeon).", "r²SCAN single point of a reference in our DFT code (2 atoms): 17 s on 8 vCPUs (AMD EPYC).", "G₀W₀ of the host in our DFT code (12 atoms): 7 s on 32 vCPUs (AMD EPYC).", "G₀W₀ of a doped supercell in our DFT code (73 atoms): 64 s on 16 vCPUs (AMD EPYC)."]}